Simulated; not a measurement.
{"formula": "Sc2CoPtC", "space_group": "P4/mmm", "property": "magnetic ground state among collinear orders", "method": {"name": "r²SCAN", "program": "dft", "known_error": "On metals of V to Ni other than oxides and halides in our tests, it told rightly whether a magnet has a net moment or is an antiferromagnet in 82 of 96, made strong magnets' net moments 14% too large on average, and gave moments to 13 of 22 that have no magnetic order. Its competing phases and elements may have used any of our builds. Put on one zero, their energies agreed within 0.13 meV per atom in nine of ten, but about one magnetic run in fifty ended in another state."}, "notes": ["The moments are spins alone, and a site's is that within a sphere whose radius is about 0.4 of its atom's shortest bond.", "The values with spin–orbit coupling rest on a further run, with no atom moved and the spins started along c. All the others leave it out.", "Moments that are too large can reverse the polarisation's sign, as they do in iron.", "r²SCAN puts the magnetic metals Cr, Fe and Co too low in energy beside many of their compounds, so one that has been made can seem unstable, most of all where that element is among its competing phases.", "In our tests r²SCAN made most magnetic metals' net moments too large, a few by over half. A weak moment can be several times too large, and even a large one may not be real."], "caution": "Some of these results are doubtful; see the notes after them.", "structure": {"cell": {"a": 4.526, "c": 3.621}, "sites": [["Sc", "2e", 0, 0.5, 0.5], ["Co", "1a", 0, 0, 0], ["Pt", "1c", 0.5, 0.5, 0], ["C", "1b", 0, 0, 0.5]], "relaxed_in": "r²SCAN", "starting_structure": "a calculated one from the Alexandria database"}, "values": {"magnetic_order": "ferromagnetic", "kind_of_order_is_decided_in_this_method": false, "net_moment_μB_per_formula_unit": 1.27, "magnetisation_T": 0.2, "site_moments_μB": {"Co": 1.31, "Pt": 0.14, "C": 0.04}, "spin_polarisation_at_fermi_level_percent": -4, "with_spin_orbit": {"sizes_of_spin_moments_μB": {"Co": 1.32}, "net_spin_moment_μB_per_formula_unit": 1.32}, "without_it_on_the_same_k_points": {"sizes_of_spin_moments_μB": {"Co": 1.31}, "net_spin_moment_μB_per_formula_unit": 1.27}, "list_of_orders": [{"order": "parallel spins", "energy_meV_per_magnetic_atom": 0}, {"order": "spins opposed in half of the Co–Co pairs at 3.63 Å and none at 4.52 Å", "energy_meV_per_magnetic_atom": 13.2}, {"order": "spins opposed in all of the Co–Co pairs at 3.63 Å and none at 4.52 Å", "energy_meV_per_magnetic_atom": 14.2}, {"order": "spins opposed in none of the Co–Co pairs at 3.63 Å and all at 4.52 Å", "energy_meV_per_magnetic_atom": 17.0}]}, "ground_state": {"method": "r²SCAN", "program": "dft", "energy_above_hull_meV_per_atom": 51}, "notes_on_the_results": {"notes": ["By their coarse meshes of k-points, the list's energies can be several meV off.", "The polarisation is averaged over about 0.1 eV, and is negative since it favours the minority spin.", "The magnetic order is undecided, since the lowest states are too close to rank with confidence. One of them has opposed spins and no net moment, and the values are for another.", "This is the lowest state found from nine collinear starts. The list's distances and energies, per Co, are from rougher runs with fewer k-points, on the structure relaxed from parallel spins. With the two compared states relaxed and with the full k-points, the best other state (spins opposed in all of the pairs at 3.63 Å and none at 4.52 Å) lies 1.1 meV per Co higher. The list leaves out further states, from +17.8 up."]}}